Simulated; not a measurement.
{"formula": "Sr5Cr3O12F", "space_group": "P2_1", "property": "band gap and magnetic moments under pressure", "method": {"name": "r²SCAN+U (U = 1 eV on Cr), from cells of slightly less and more volume with the shape and atoms relaxed, at 0 K", "program": "dft", "known_error": "In our tests of r²SCAN on nine mostly stiff crystals without moments, the gap's dE/d ln V was on average 1.0 eV from the measured one and its dE/dP 7 meV per GPa, though a soft crystal's error per GPa can be many times that, and those tests say nothing of a magnet's slopes."}, "notes": ["The remaining notes are on the crystal's structure and ground state.", "r²SCAN+U can choose the wrong magnetic order, or give one to a crystal that really has none.", "With a U, an order of the d orbitals can distort a crystal far more than it really does."], "caution": "Some of these results are doubtful; see the notes after them.", "structure": {"cell": {"a": 9.952, "b": 7.437, "c": 9.953, "beta": 119.99}, "sites": [["Sr", "2a", 0.0095, 0, 0.2598], ["Sr", "2a", 0.2407, 0.9968, 0.75], ["Sr", "2a", 0.2496, 0.4976, 0.5096], ["Sr", "2a", 0.3331, 0.749, 0.1686], ["Sr", "2a", 0.3337, 0.249, 0.1654], ["Cr", "2a", 0.0304, 0.5003, 0.1309], ["Cr", "2a", 0.3689, 0.4964, 0.8992], ["Cr", "2a", 0.3996, 0.9969, 0.5305], ["O", "2a", 0.0891, 0.3171, 0.2475], ["O", "2a", 0.0942, 0.6829, 0.2478], ["O", "2a", 0.1282, 0.5014, 0.0312], ["O", "2a", 0.1662, 0.9958, 0.9793], ["O", "2a", 0.2507, 0.6781, 0.8367], ["O", "2a", 0.2535, 0.3128, 0.8497], ["O", "2a", 0.3131, 0.0011, 0.3339], ["O", "2a", 0.34, 0.1792, 0.5887], ["O", "2a", 0.3483, 0.8134, 0.5947], ["O", "2a", 0.403, 0.4975, 0.3722], ["O", "2a", 0.4685, 0.5004, 0.0966], ["O", "2a", 0.4796, 0.4977, 0.8133], ["F", "2a", 0.0004, 0.9926, 0.5002]], "relaxed_in": "r²SCAN+U (U = 1 eV on Cr)", "starting_structure": "a calculated one from the Materials Project"}, "values": {"gap_slope_with_pressure_meV_per_GPa": -1.6, "gap_slope_with_log_volume_eV": 0.13, "least_direct_gap_slope_with_log_volume_eV": 0.1, "log_moment_slope_with_log_volume": 0.15, "hydrostatic_bulk_modulus_GPa": 77.1}, "ground_state": {"method": "r²SCAN+U", "program": "dft", "energy_above_hull_meV_per_atom": 0, "band_gap_eV": 0.54, "magnetic_order": "ferromagnetic", "kind_of_order_is_decided_in_this_method": false}, "notes_on_the_results": {"notes": ["With 2% less and more volume (steps of 0.02 in ln V), and the shape and atoms relaxed, in the same magnetic order, the pressure changes by +1.62 and −1.46 GPa, which is a bulk modulus of 77.1 GPa. Each 1% of volume changes a by 0.37%, b by 0.26% and c by 0.37%, and the angles too.", "The r²SCAN+U gap changes by −2 meV when squeezed and by +3 meV when stretched, so dE/d ln V is 0.13 eV and dE/dP is −1.6 meV per GPa.", "The least direct gap changes by −2 meV when squeezed and by +2 meV when stretched, so its dE/d ln V is 0.10 eV and its dE/dP is −1.3 meV per GPa.", "The integral of the spin density's size, which is 0.18 μB per atom, changes by −0.31% when squeezed and by +0.30% when stretched, so d ln m/d ln V is 0.15. The net moment doesn't change.", "Its elastic constants didn't settle whether the structure is mechanically stable, and these results are for it with its symmetry kept.", "A slope of under 1 eV in the volume is within the method's error, so even its sign is unsure.", "The remaining notes are on the crystal's structure and ground state.", "The crystal's structure is within 0.1 Å of space group P6_3.", "The crystal's relaxation began in space group P6_3/m with 42 atoms in the primitive cell, and didn't keep that symmetry.", "The magnetic order is undecided, since the lowest states are too close to rank with confidence.", "The gap depends on the order: in r²SCAN+U and on the same k-points, another state, with opposed spins and no net moment, has a gap that is 0.07 eV wider.", "In our tests on oxides of tetravalent or pentavalent Cr, so narrow a gap in r²SCAN with a U was typically a quarter of HSE06's. So it may be several times too narrow, though the only one that we could set against measurement was too wide."]}, "run_times": {"this_property": ["r²SCAN+U relaxation in a fixed cell, 7 runs (42 atoms, 72 k-points, spin-polarised): from 2.4 min (1 step) to 9.1 min (7 steps) on 16 vCPUs (AMD EPYC), summing to 41 min.", "r²SCAN+U single point with band energies, 3 runs (42 atoms, 72 k-points, bands at 43 k-points, spin-polarised): 2.7 to 3.3 min each on 16 vCPUs (AMD EPYC), summing to 9.0 min.", "Together these used 13 vCPU-hours."]}}